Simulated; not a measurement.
{"material": "Two layers of BN, parallel, under a vertical pressure of 1 GPa", "series": ["Two layers of BN, parallel: the vertical pressure changes"], "method": "Plane-wave PAW DFT in VASP, with static nuclei and a dipole correction, for a free-standing stack. It's relaxed in r²SCAN+rVV10 at 550 eV and 15×15 k-points, and again in each of rev-vdW-DF2, optB86b-vdW and LDA, on that method's own lattice. The lattice is the lone layer's. HSE06-D3(BJ) gives single points on the r²SCAN+rVV10 structures, at 450 eV and 12×12 k-points. Levels are generalised Kohn–Sham ones, on the mesh and the lines of symmetry, or for HSE06 on its mesh and at the main method's edges and valleys. Spin–orbit coupling is left out unless it's named, and starts with spin were tried in r²SCAN+rVV10. Each layer's type of structure is assumed, and it may never have been made in that form. The whole upper layer is shifted along the cell's long diagonal, and at each shift only its mean place in the plane is held. Each stacking keeps its symmetry, which in the hollows is threefold. Barriers and stresses are read from a Fourier series through those energies and slopes. The pressure is a constant force on the outermost atoms, whose work the energies include. Real bilayers switch by moving their walls, so the barrier gives no coercive field. The FFT grids are set by hand, so that compared runs share them, and VASP warns wherever one is under its accurate size.", "definitions": "In the eclipsed stacking the facing anions lie over each other, and the hollow ones are a third and two thirds of the cell's long diagonal from it. A stacking's letters are its planes' sites from the bottom, with capitals for the anions and a space between layers. Two layers are parallel if the sites run the same way from the first plane of each to its second. The binding energy is against the layers alone on the same lattice, per area of one interface, and a spacing is between the facing planes of atoms. The potential's step is the electrostatic potential in the vacuum above less that below, and so is positive where the dipole points up. An electron's vacuum level is that much higher below than above. The polarisation is the dipole per area, which is ε₀ times the step. The moved electrons are those that cross the middle of a gap as the layers are put together.", "known_errors": ["Against measurements, r²SCAN+rVV10's mean absolute error, as a share of their mean, is 16% for the steps of BN's and four dichalcogenides' parallel stacks of 2 to 6 layers (chiefly Wang et al., arXiv:2108.07659, and Cao et al., arXiv:2407.20303; 14 values, mostly too low; 18% in changes between like cases, with 13 of 16 the right way; mark met); 2.8% for a BN bilayer's steps up to 1.7 GPa (arXiv:2609.30491; 5 values, mostly too high; 13% in changes between like cases, with 10 of 10 the right way; mark met); 6% for the splittings at K between the layers of WSe₂ (2 values; 36% in changes between like cases, with 1 of 1 the right way; mark met); 7% for bilayers' shear modes (10 values, mostly too low; 29% in changes between like cases, with 4 of 4 the right way; mark met); 6% for their breathing modes (7 values, mostly too low; 48% in changes between like cases, with 5 of 5 the right way; mark met); 51% for a shear wall's width in WS₂ (Weston et al., arXiv:1911.12664, who don't define it; 1 value, too high; mark missed); 0.3% for hexagonal layers' lattice constants, against their bulk crystals' (11 values, mostly too high; 2.2% in changes between like cases, with 53 of 53 the right way; mark met); 1.6% for the distances between layers' middles, against their bulk crystals' (13 values, mostly too high; 3.4% in changes between like cases, with 67 of 67 the right way; mark met). The marks are our own, and were set beforehand.", "Barriers and binding energies weren't checked against measurements. In an early sample of these bilayers, the bridge's energy differs from the RPA's by 6% (40 cases, and 30% at worst) in r²SCAN+rVV10, and by 77% (40 cases, mostly above, and 124% at worst) in HSE06-D3(BJ). Neither the RPA nor HSE06-D3(BJ) has its own spacings, on which that energy depends steeply.", "The LDA has no long-range dispersion. Its binding energies in an early sample of bilayers differ from r²SCAN+rVV10's by 34% (144 cases, mostly below, and 50% at worst).", "In an early sample, Quantum ESPRESSO differs from VASP by 7% (47 cases, mostly below, and at worst −9.9 against +1.9 mV) in the step, and 11% (56 cases, mostly below, and 18% at worst) in the bridge's energy. Each such percentage is the sum of the differences' sizes over the sum of the values'. A later case can differ by more than the sample's worst.", "A Janus layer's own step differs between the codes through Quantum ESPRESSO's potentials, which were made for PBE. In one MoSSe layer its step is 11% under VASP's with PseudoDojo's and 5% over with SG15's, while harder potentials move VASP's by under 2%.", "Band edges and gaps weren't checked against measurements. These methods' gaps, HSE06's included, are usually under a free layer's quasiparticle gap."], "layers_from_the_bottom": [{"layer": "BN", "structure": "a flat honeycomb", "r²SCAN+rVV10": {"own_lattice_constant_A": 2.498, "strain_percent": 0.0, "size_of_its_own_step_V": 0.0}}], "symmetry": "The two hollow stackings are each other's mirror images, with the same energy and opposite dipoles. So only the first is listed, and the bridge and the eclipsed stacking have no vertical dipole.", "lattice_constant_A": {"r²SCAN+rVV10": 2.498, "rev-vdW-DF2": 2.509, "optB86b-vdW": 2.51, "LDA": 2.489}, "stackings": {"first hollow": {"sites": "Ab Bc", "spacing_A": {"r²SCAN+rVV10": 3.209, "rev-vdW-DF2": 3.197, "optB86b-vdW": 3.183, "LDA": 3.132}, "potential's_step_mV": {"r²SCAN+rVV10": 142.0, "rev-vdW-DF2": 164.9, "optB86b-vdW": 170.7, "LDA": 188.3, "HSE06-D3(BJ)": 136.0}, "upward_force_left_on_the_upper_layer_eV_per_A_per_cell": {"HSE06-D3(BJ)": 0.016}, "electrons_moved_up_1e12_per_cm2": {"r²SCAN+rVV10": [-3.81]}, "rise_of_the_mean_potential_at_the_atoms_between_the_layers_mV": {"r²SCAN+rVV10": 138.6, "rev-vdW-DF2": 160.0, "rev-vdW-DF2 with spin–orbit coupling": 160.0, "optB86b-vdW": 165.6, "LDA": 183.1, "HSE06": 132.7}, "shear_mode_of_rigid_layers_per_cm": {"r²SCAN+rVV10": 41.0, "rev-vdW-DF2": 39.7, "optB86b-vdW": 40.5, "LDA": 42.8}, "breathing_mode_of_rigid_layers_per_cm": {"r²SCAN+rVV10": 102.2, "rev-vdW-DF2": 100.5, "optB86b-vdW": 102.3, "LDA": 99.0}, "note_on_the_edges": "In optB86b-vdW and HSE06 the conduction edge is a shallow state at Γ, which may reach far into the vacuum and so depend on its width. The vdW-DFs' are left out there, since their potential is noisy in the vacuum.", "gap_eV": {"r²SCAN+rVV10": 5.074, "rev-vdW-DF2": 4.422, "rev-vdW-DF2 with spin–orbit coupling": 4.422, "LDA": 4.291, "HSE06": 5.764}, "valence_and_conduction_edges_against_the_vacuum_above_eV": {"r²SCAN+rVV10": [-5.959, -0.884], "rev-vdW-DF2": [-5.883, -1.462], "rev-vdW-DF2 with spin–orbit coupling": [-5.883, -1.462], "LDA": [-5.964, -1.673], "HSE06": [-6.496, -0.732]}, "their_places": {"r²SCAN+rVV10": ["K, with 100% and 0% on the layers from the bottom", "M, with 37% and 63% on the layers from the bottom"], "rev-vdW-DF2 with spin–orbit coupling": ["K, with 100% and 0% on the layers from the bottom", "M, with 35% and 65% on the layers from the bottom"], "HSE06": ["K, with 100% and 0% on the layers from the bottom", "Γ, with 41% and 59% on the layers from the bottom"]}}, "bridge": {"sites": "midway between the hollows", "energy_over_the_first_hollow_meV_per_cell": {"r²SCAN+rVV10": 5.8, "LDA": 6.18, "HSE06-D3(BJ)": 4.86}, "spacing_A": {"r²SCAN+rVV10": 3.246, "LDA": 3.176}, "upward_force_left_on_the_upper_layer_eV_per_A_per_cell": {"HSE06-D3(BJ)": 0.016}}, "eclipsed": {"sites": "Ab Ab", "energy_over_the_first_hollow_meV_per_cell": {"r²SCAN+rVV10": 37.57, "rev-vdW-DF2": 35.19, "optB86b-vdW": 36.75, "LDA": 37.55, "HSE06-D3(BJ)": 30.98}, "spacing_A": {"r²SCAN+rVV10": 3.474, "rev-vdW-DF2": 3.459, "optB86b-vdW": 3.447, "LDA": 3.446}, "upward_force_left_on_the_upper_layer_eV_per_A_per_cell": {"HSE06-D3(BJ)": 0.01}}}, "sliding_between_the_hollows": {"change_in_the_step_from_the_first_to_the_second_mV": {"r²SCAN+rVV10": -284.0, "rev-vdW-DF2": -329.8, "optB86b-vdW": -341.5, "LDA": -376.7, "HSE06-D3(BJ)": -271.9}, "half_the_change_in_polarisation_pC_per_m": {"r²SCAN+rVV10": 1.257, "rev-vdW-DF2": 1.46, "optB86b-vdW": 1.512, "LDA": 1.667, "HSE06-D3(BJ)": 1.204}, "methods_agree_on_that_change's_sign": "yes", "barrier_from_the_lower_hollow_meV_per_cell": {"r²SCAN+rVV10": 5.8, "LDA": 6.18}, "barrier_from_the_lower_hollow_meV_per_A2": {"r²SCAN+rVV10": 1.073, "LDA": 1.152}, "largest_shear_stress_out_of_the_lower_hollow_MPa": {"r²SCAN+rVV10": 370.0, "rev-vdW-DF2": 344.0, "optB86b-vdW": 358.0, "LDA": 399.0}}, "lone_wall_between_opposite_domains": {"model": "These are worked out from each method's sliding curve and the layer's stiffness, by the continuum Frenkel–Kontorova model of two flat sheets that share the strain, and not from a cell with a wall in it. A shear wall runs along the slip, and a tensile one across it. The width is the slip over its steepest gradient.", "layer's_C11_and_C12_N_per_m": {"r²SCAN+rVV10": [304.7, 64.7], "rev-vdW-DF2": [290.0, 63.8], "optB86b-vdW": [289.3, 63.8], "LDA": [299.1, 70.7]}, "shear_wall's_energy_eV_per_nm": {"r²SCAN+rVV10": 0.852, "rev-vdW-DF2": 0.803, "optB86b-vdW": 0.819, "LDA": 0.86}, "shear_wall's_width_nm": {"r²SCAN+rVV10": 6.03, "rev-vdW-DF2": 6.08, "optB86b-vdW": 5.95, "LDA": 5.65}, "tensile_wall's_energy_eV_per_nm": {"r²SCAN+rVV10": 1.357, "rev-vdW-DF2": 1.286, "optB86b-vdW": 1.312, "LDA": 1.391}, "tensile_wall's_width_nm": {"r²SCAN+rVV10": 9.6, "rev-vdW-DF2": 9.73, "optB86b-vdW": 9.53, "LDA": 9.15}}, "r²SCAN+rVV10_along_the_long_diagonal": {"shift_from_the_eclipsed_stacking_A": [0.0, 0.721, 1.442, 1.803, 2.163], "energy_meV_per_cell": [37.57, 20.22, 0.0, 3.18, 5.8], "spacing_A": [3.474, 3.344, 3.209, 3.229, 3.246], "potential's_step_mV": [0.0, 35.0, 142.0, 98.0, 0.0]}, "r²SCAN+rVV10_structure_in_the_first_hollow": {"cell_A": [[2.1632, -1.2489, 0.0], [2.1632, 1.2489, 0.0], [0.0, 0.0, 18.0]], "fractional_positions": {"N": "0.0000 0.0000 0.4108; 0.3333 0.3333 0.5892", "B": "0.3333 0.3333 0.4109; 0.6667 0.6667 0.5891"}}, "run_times": ["r²SCAN+rVV10 relaxation in VASP, 5 runs (2 to 4 atoms): 38 to 269 s each on 8 vCPUs (AMD EPYC, Intel Xeon).", "r²SCAN+rVV10 relaxation in VASP, 6 runs (2 to 4 atoms): 80 to 283 s each on 16 vCPUs (AMD EPYC).", "r²SCAN+rVV10 single point and bands in VASP (4 atoms): 66 s on 16 vCPUs (AMD EPYC).", "r²SCAN+rVV10 single points in VASP (4 atoms): 342 s on 8 vCPUs (AMD EPYC).", "rev-vdW-DF2 relaxation in VASP, 9 runs (2 to 4 atoms): 51 to 222 s each on 8 vCPUs (AMD EPYC, Intel Xeon).", "rev-vdW-DF2 single point and bands in VASP (4 atoms): 70 s on 8 vCPUs (AMD EPYC).", "rev-vdW-DF2 single point and bands with spin–orbit coupling in VASP (4 atoms): 170 s on 16 vCPUs (AMD EPYC).", "rev-vdW-DF2 single points in VASP (4 atoms): 189 s on 8 vCPUs (AMD EPYC).", "optB86b-vdW relaxation in VASP, 9 runs (2 to 4 atoms): 48 to 289 s each on 8 vCPUs (AMD EPYC, Intel Xeon).", "optB86b-vdW single point and bands in VASP (4 atoms): 72 s on 8 vCPUs (AMD EPYC).", "optB86b-vdW single points in VASP (4 atoms): 208 s on 8 vCPUs (AMD EPYC).", "LDA relaxation in VASP, 9 runs (2 to 4 atoms): 17 to 207 s each on 8 vCPUs (AMD EPYC, Intel Xeon).", "LDA single point and bands in VASP (4 atoms): 41 s on 8 vCPUs (AMD EPYC).", "LDA single points in VASP (4 atoms): 103 s on 8 vCPUs (AMD EPYC).", "HSE06-D3(BJ) single point in VASP, 3 runs (4 atoms): 180 to 243 s each on 32 vCPUs (AMD EPYC).", "r²SCAN+rVV10 single points with spin in VASP (4 atoms): 280 s on 8 vCPUs (AMD EPYC).", "r²SCAN+rVV10 single points of the layers, together and alone, in VASP (4 atoms): 294 s on 8 vCPUs (AMD EPYC)."]}